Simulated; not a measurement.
{"formula": "Zr2S3", "space_group": "P-31c", "property": "relaxed structure and formation energy", "method": {"name": "r²SCAN", "program": "dft", "known_error": "On compounds other than oxides and halides in our tests, it missed measured formation enthalpies by 0.06 eV per atom and volumes by 1.6% on average. Its competing phases and elements may have used any of our builds. Put on one zero, their energies agreed within 0.13 meV per atom in nine of ten, but about one magnetic run in fifty ended in another state."}, "notes": ["A learned potential took the relaxation's first steps, and DFT finished it. No distortion of lower symmetry was looked for, except any that an order of spins or orbitals brings, so the crystal may be unstable against one.", "The hull is built from a list of measured and predicted phases of these elements, in the same method. Most of those were relaxed by a learned potential and then loosely by DFT, which in a few left the potential's cell as it was.", "In our tests the cohesive energies of 22 transition metals missed by 0.4 eV per atom on average, and a compound carries its elements' errors in proportion.", "The states at the Fermi level are averaged over about 0.1 eV.", "A label such as Zr1 counts that element's sites, in the structure's order.", "The formation energy is relative to ω-Zr (lower in r²SCAN than its usual form) and orthorhombic S₈."], "values": {"formation_energy_eV_per_atom": -1.82, "energy_above_hull_meV_per_atom": 46, "cohesive_energy_eV_per_atom": 5.87, "band_gap_eV": 0.0, "states_at_fermi_level_per_eV_per_atom": 0.41, "unenhanced_sommerfeld_coefficient_mJ_per_K2_per_mol_of_atoms": 0.96, "density_g_per_cm3": 4.39, "volume_Å3_per_atom": 21.09, "magnetic_order": "none", "dimensions_of_bonding": 3, "is_polar": false, "nearest_neighbours_Å": {"Zr–S": 2.59}, "neighbours": {"Zr1": "6 S at 2.59 Å [ZrS₆ octahedron]", "Zr2": "6 S at 2.59 Å and 2 Zr at 3.14 Å [ZrS₆ octahedron]", "Zr3": "6 S (3 at 2.60 and 3 at 2.63 Å) and 1 Zr at 3.14 Å [ZrS₆ octahedron]", "S": "4 Zr (2 at 2.59, 1 at 2.60 and 1 at 2.63 Å)"}, "lowest_mixture_of_other_formulas": [{"formula": "Zr5S8", "space_group": "R-3m", "share_of_atoms": 0.867, "formation_energy_eV_per_atom": -1.854, "structure_is_by_analogy": true}, {"formula": "ZrS", "space_group": "P-6m2", "share_of_atoms": 0.133, "formation_energy_eV_per_atom": -1.859, "structure_is_by_analogy": true}], "energy_above_that_mixture_meV_per_atom": 35}, "measured": ["Measured on Zr2S3 (phase not stated): density 4.29 g/cm³."], "structure": {"cell": {"a": 6.267, "c": 12.401}, "sites": [["Zr", "2b", 0, 0, 0], ["Zr", "2c", "1/3", "2/3", 0.25], ["Zr", "4f", "1/3", "2/3", 0.5031], ["S", "12i", 0.0026, 0.3316, 0.1257]], "relaxed_in": "r²SCAN", "before_relaxation": {"source": "a calculated one from the Open Quantum Materials Database", "space_group": "P-31c", "cell": {"a": 6.232, "c": 12.534}, "sites": [["Zr", "2b", 0, 0, 0], ["Zr", "2c", "1/3", "2/3", 0.25], ["Zr", "4f", "1/3", "2/3", 0.5021], ["S", "12i", 0.0004, 0.3304, 0.1268]]}}, "notes_on_the_results": {"notes": ["Through its 6 S, Zr1 shares edges with 6 Zr, and corners with 6 Zr (Zr–S–Zr 134°). Through its 6 S, Zr2 shares faces with 2 Zr, and corners with 12 Zr (Zr–S–Zr 132 to 134°). Through its 6 S, Zr3 shares a face with 1 Zr, edges with 6 Zr, and corners with 3 Zr (Zr–S–Zr 132°).", "The crystal lies 46 meV per atom above another structure of this formula, one built by analogy with a form of Zr₂Se₃, in space group C2/m. That structure has a formation energy of −1.866 eV per atom and 20.5 Å³ per atom, and is listed with 10 atoms in its primitive cell. On its own mesh of k-points, that structure's gap is zero in r²SCAN.", "No lower state came from starting with parallel or opposed spins."]}, "run_times": {"relaxation_and_ground_state": ["The learned potential PET-MAD, first guess at the structure, which DFT may not use (20 atoms): 19 s on 4 vCPUs (Intel Xeon).", "r²SCAN single point, 2 runs (20 atoms): 15 s (108 k-points, light settings) and 16 s (32 k-points, spin-polarised) on 4 vCPUs (AMD EPYC).", "r²SCAN single point, 9 runs (20 atoms): from 8 s to 16 s (both of those: 108 k-points, spin-polarised, light settings) on 16 vCPUs (AMD EPYC), summing to 96 s.", "r²SCAN relaxation (20 atoms, 108 k-points, 5 steps): 13 s on 16 vCPUs (AMD EPYC).", "r²SCAN single point with band energies (20 atoms, 150 k-points, bands at 72 k-points): 14 s on 16 vCPUs (AMD EPYC).", "Together these used 36 vCPU-minutes."]}}